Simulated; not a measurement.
{"formula": "Nd3Zn11", "space_group": "Immm", "property": "Bader charges", "method": {"name": "r²SCAN, with Bader's analysis of the density", "program": "our DFT code", "known_error": "In our tests on ten compounds of lanthanides with 4f in the core, our DFT code's charge on the lanthanide was 0.03 to 0.08 e higher than VASP's, and no other element's differed by more."}, "notes": ["Sites are numbered by element in the order of the structure's list, and are given only where an element's atoms differ by 0.05 e or more.", "A Bader charge is not an oxidation state: in a salt it's usually smaller, and in an alloy it also counts how the atoms share the space.", "Our own script averages the atoms' charges, and gives any maximum of the density on a bond between two like atoms of a non-metal or metalloid to those atoms.", "Electrons between the atoms, as in an electride, count as an atom's unless the density has a maximum there.", "The remaining notes are on the crystal's structure and ground state.", "Nd is calculated as trivalent, with its 4f electrons held in the core, so their moment and levels are left out. Its PAW file is pslibrary's, regenerated with an added f projector that was set by agreement with VASP."], "values": {"mean_charges_e": {"Nd": 1.41, "Zn": -0.38}, "charges_of_unlike_sites_e": {"Zn1": -0.26, "Zn2": -0.2, "Zn3": -0.41, "Zn4": -0.48}, "mean_basin_volumes_Å3": {"Nd": 20.4, "Zn": 17.9}}, "structure": {"cell": {"a": 4.429, "b": 8.806, "c": 13.232}, "sites": [["Nd", "2a", 0, 0, 0], ["Nd", "4i", 0, 0, 0.2955], ["Zn", "2d", 0.5, 0, 0.5], ["Zn", "4h", 0, 0.1828, 0.5], ["Zn", "8l", 0, 0.2816, 0.1397], ["Zn", "8l", 0, 0.3587, 0.344]], "relaxed_in": "r²SCAN", "starting_structure": "a calculated one from the Materials Project"}, "ground_state": {"method": "r²SCAN", "program": "our DFT code", "energy_above_hull_meV_per_atom": 11, "magnetic_order_without_4f_moments": "none"}, "run_times": {"this_property": ["Our DFT code, r²SCAN single point with Bader charges (14 atoms, 400 k-points): 22 s on 16 vCPUs (AMD EPYC)."]}}